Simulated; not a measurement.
{"layers_of": "CH3", "formula": "CH3", "series": "Only the coverage changes.", "face": "Pt(111)", "about": "Part of a network of reactions for the thermal atomic layer deposition of Pt on itself. The slab was cut from the crystal at rev-vdW-DF2's lattice (a = 3.954 Å), and is 6.8 Å thick, with its lowest 50% of atoms held. In rev-vdW-DF2's tests of this slab with Cl, CO and an adatom, a finer k-mesh than the energies' moved an energy of adsorption by up to 0.02 eV (1.5%), a wider cell (where the site was the same) by 0.03 eV (1.7%), and more held layers by 0.04 eV (2.7%), where the percentages are of those energies' mean size.", "method": "Plane-wave PAW DFT in our DFT code. rev-vdW-DF2 made the structures and vibrations, from starts that learned potentials proposed, and r²SCAN+rVV10, optB88-vdW and RPBE are single points on those structures. optB88-vdW is close kin to rev-vdW-DF2, so their agreement shows little. RPBE has no dispersion, so it binds large fragments too weakly, to the slab and to each other. A star marks what is adsorbed. Energies are electronic, with no zero-point energy unless they say so. PET-MAD ran with D3 dispersion. The slab is Pt76, with its lowest 38 atoms held, in a cell of 1.29 nm² by 22.5 Å, with a dipole correction. Its k-mesh is 2×2 shifted for structures and 3×3 shifted for energies, which are extrapolated from a Gaussian smearing of 0.2 eV. Each energy had a search for lower electronic states. rev-vdW-DF2's also tested for a magnet, and the other methods have spin only where it found one. Each layer is the lowest that was found with every copy whole and touching the slab, and with no atom of the slab over about 1.8 Å from its site. It has to repeat with the cell, so an order that doesn't fit is missed. Copies may not come within bonding distance, of about 1.25 single bonds, except by metal, Si or B atoms, or as bare P. Nothing here tests a layer against breaking up, or against a compound of the film.", "known_errors": ["Against 9 binding energies of H, O and small molecules on Ru, Rh and Ir, derived from measurements, the mean absolute error was 0.33 eV (29% of the mean size) in rev-vdW-DF2, 0.49 (43%) in r²SCAN+rVV10, 0.33 (29%) in optB88-vdW and 0.29 (25%) in RPBE. In rev-vdW-DF2, all of them were too strong. RPBE's error is mostly that of NH₃ and two alkanes, which it binds too weakly or not at all. In rev-vdW-DF2, 7 differences between them of over 0.2 eV (0.61 on average) were 25% off, and 100% had the right sign. So rev-vdW-DF2 missed our pass mark (0.2 eV and 25%, with differences under 50% off and 85% right in sign). Trends between faces are barely tested. No measured case had a halogen, a precursor or a large ligand, or was on Mo or a compound.", "Against the 7 densest layers seen in vacuum on Ru and Rh, the mean absolute error was 0.10 of a layer (17% of the mean size) in rev-vdW-DF2, 0.14 (23%) in r²SCAN+rVV10, 0.10 (17%) in optB88-vdW and 0.08 (14%) in RPBE. Ours end where one more molecule binds by under 30 kT, partly at assumed temperatures, and Cl's and Br's were 56% and 31% too dense in rev-vdW-DF2, though slow sticking may limit the measured ones. Against 2 measured falls of binding with coverage on Ru, the mean absolute error was 0.18 eV (41% of the mean size) in rev-vdW-DF2, 0.15 (34%) in r²SCAN+rVV10, 0.18 (40%) in optB88-vdW and 0.07 (16%) in RPBE. So rev-vdW-DF2 met our pass mark (20% in the layers, and 0.2 eV and 50% in the falls). No measured case was of a large ligand, or on Mo or a compound.", "For 42 random fragments and faces, a search twice as long from another seed differed by 0.010 eV a copy on average over 216 counts (4% of their mean change with coverage), and 0.24 at worst, where no atom of the slab had moved by over 0.8 Å. Where one had, it was 0.037 eV a copy on average over 69 counts (11% of their mean change with coverage), and 0.23 at worst.", "In 54 random cases with no spin in the narrower cells, VASP's r²SCAN+rVV10 gave the changes in a copy's mean energy with coverage within 0.011 eV of this program's on average (2.4% of their mean size), and 0.05 eV at worst."], "search": "At each count the learned potential PET-MAD began 64 to 96 relaxations, of ordered and random arrangements and of changes to the lowest. Another learned potential also ranked the lowest, with short anneals. DFT relaxed up to 4 of each count, and a lower one may exist.", "reaction": "CH3(g) → CH3*", "how_to_read": "A further copy's energy is the mean for those added since the row before. Structures have z from the clean slab's highest atom, and leave out H. Distances between copies leave out H. Only the last listed copy vibrates, with everything else still, and it needn't be a typical one.", "clean_face_in_rev-vdW-DF2": {"sides_Å": [[12.19, 0.0], [-6.09, 10.55]], "repeats_of_its_smallest_cell": 19, "work_function_eV": 5.95, "highest_atoms_Å": "Pt -1.60 6.85 -2.30; Pt -1.92 9.63 -2.30; Pt 1.61 0.18 -2.30; Pt 1.29 2.96 -2.30; Pt 0.96 5.74 -2.30; Pt 0.64 8.51 -2.30; Pt 3.85 1.85 -2.30; Pt 3.53 4.63 -2.30; Pt 3.21 7.40 -2.30; Pt 2.89 10.18 -2.30; Pt 6.42 0.74 -2.30; Pt 6.10 3.52 -2.30; Pt 5.78 6.29 -2.30; Pt 5.45 9.07 -2.30; Pt 8.66 2.40 -2.30; Pt 8.34 5.18 -2.30; Pt -4.17 7.96 -2.30; Pt 11.23 1.29 -2.30; Pt -1.28 4.07 -2.30; Pt -3.20 6.67 0.00; Pt -3.52 9.45 0.00; Pt 0.01 0.00 0.00; Pt -0.31 2.78 0.00; Pt -0.63 5.56 0.00; Pt -0.96 8.34 0.00; Pt 2.25 1.67 0.00; Pt 1.93 4.45 0.00; Pt 1.61 7.23 0.00; Pt 1.29 10.01 0.00; Pt 4.82 0.56 0.00; Pt 4.50 3.34 0.00; Pt 4.18 6.12 0.00; Pt 3.86 8.89 0.00; Pt 7.06 2.23 0.00; Pt 6.74 5.01 0.00; Pt 6.42 7.78 0.00; Pt 9.63 1.12 0.00; Pt 9.31 3.89 0.00"}, "layers": [{"copies": 1, "per_nm²": 0.8, "each_further_copy_eV": {"rev-vdW-DF2": -2.28, "r²SCAN+rVV10": -2.25, "optB88-vdW": -2.25, "RPBE": -1.75, "range": "0.53 eV, 25% of their mean size (0.03 eV without RPBE)", "signs": "agree"}, "in_rev-vdW-DF2": {"copies_by_their_bonds": {"C to 1 Pt": 1}, "bonds_to_the_slab_Å": {"C–Pt": "2.07"}, "mean_bader_charge_e": 0.01, "work_function_eV": 5.71, "largest_move_of_a_slab_atom_Å": 0.2, "the_last_copy's_wavenumbers_cm-1": "36 107 114 500 765 767 1174 1385 1385 2938 3044 3045", "structure_Å": "C 4.51 3.35 2.27"}}, {"copies": 4, "per_nm²": 3.1, "each_further_copy_eV": {"rev-vdW-DF2": -2.25, "r²SCAN+rVV10": -2.22, "optB88-vdW": -2.23, "RPBE": -1.72, "range": "0.53 eV, 25% of their mean size (0.03 eV without RPBE)", "signs": "agree"}, "mean_of_all_copies_eV": {"rev-vdW-DF2": -2.26, "r²SCAN+rVV10": -2.22, "optB88-vdW": -2.24, "RPBE": -1.73}, "in_rev-vdW-DF2": {"copies_by_their_bonds": {"C to 1 Pt": 4}, "bonds_to_the_slab_Å": {"C–Pt": "2.07"}, "to_the_nearest_other_copy_Å": "4.79 to 4.81", "mean_bader_charge_e": -0.02, "work_function_eV": 5.2, "largest_move_of_a_slab_atom_Å": 0.19, "the_last_copy's_wavenumbers_cm-1": "27 106 113 502 763 767 1169 1385 1386 2934 3035 3037", "structure_Å": "C -0.65 5.56 2.26; C 9.63 1.15 2.26; C 6.78 5.02 2.26; C -3.51 9.43 2.26"}}, {"copies": 6, "per_nm²": 4.7, "each_further_copy_eV": {"rev-vdW-DF2": -2.19, "r²SCAN+rVV10": -2.15, "optB88-vdW": -2.17, "RPBE": -1.58, "range": "0.61 eV, 30% of their mean size (0.04 eV without RPBE)", "signs": "agree"}, "mean_of_all_copies_eV": {"rev-vdW-DF2": -2.24, "r²SCAN+rVV10": -2.2, "optB88-vdW": -2.22, "RPBE": -1.68}, "in_rev-vdW-DF2": {"copies_by_their_bonds": {"C to 1 Pt": 6}, "bonds_to_the_slab_Å": {"C–Pt": "2.07"}, "to_the_nearest_other_copy_Å": "3.33 to 4.59", "mean_bader_charge_e": -0.03, "work_function_eV": 4.99, "largest_move_of_a_slab_atom_Å": 0.19, "the_last_copy's_wavenumbers_cm-1": "58 112 115 503 764 766 1167 1387 1389 2929 3026 3033", "structure_Å": "C 9.64 1.10 2.24; C 2.01 1.74 2.24; C 5.08 0.47 2.24; C 6.37 8.04 2.25; C 6.79 4.73 2.25; C 1.62 7.26 2.25"}}, {"copies": 8, "per_nm²": 6.2, "each_further_copy_eV": {"rev-vdW-DF2": -2.09, "r²SCAN+rVV10": -2.07, "optB88-vdW": -2.07, "RPBE": -1.37, "range": "0.72 eV, 38% of their mean size (0.02 eV without RPBE)", "signs": "agree"}, "mean_of_all_copies_eV": {"rev-vdW-DF2": -2.2, "r²SCAN+rVV10": -2.17, "optB88-vdW": -2.18, "RPBE": -1.6}, "in_rev-vdW-DF2": {"copies_by_their_bonds": {"C to 1 Pt": 8}, "bonds_to_the_slab_Å": {"C–Pt": "2.07"}, "to_the_nearest_other_copy_Å": "3.25 to 3.29", "mean_bader_charge_e": -0.04, "work_function_eV": 4.86, "largest_move_of_a_slab_atom_Å": 0.2, "the_last_copy's_wavenumbers_cm-1": "162 179 244 501 758 773 1162 1388 1398 2937 3025 3054", "structure_Å": "C 2.29 1.35 2.23; C -0.95 8.62 2.22; C 6.79 4.70 2.23; C 9.63 1.42 2.22; C 3.58 8.68 2.24; C 2.25 4.64 2.24; C 6.75 7.98 2.23; C -0.92 5.33 2.23"}}, {"copies": 10, "per_nm²": 7.8, "each_further_copy_eV": {"rev-vdW-DF2": -1.75, "r²SCAN+rVV10": -1.72, "optB88-vdW": -1.72, "RPBE": -0.92, "range": "0.83 eV, 54% of their mean size (0.03 eV without RPBE)", "signs": "agree"}, "mean_of_all_copies_eV": {"rev-vdW-DF2": -2.11, "r²SCAN+rVV10": -2.08, "optB88-vdW": -2.09, "RPBE": -1.46}, "in_rev-vdW-DF2": {"copies_by_their_bonds": {"C to 1 Pt": 10}, "bonds_to_the_slab_Å": {"C–Pt": "2.07 to 2.08"}, "to_the_nearest_other_copy_Å": "3.14 to 3.20", "mean_bader_charge_e": -0.05, "work_function_eV": 4.75, "largest_move_of_a_slab_atom_Å": 0.22, "the_last_copy's_wavenumbers_cm-1": "230 232 390 507 773 773 1166 1407 1409 2960 3063 3064", "structure_Å": "C 1.35 10.47 2.21; C -0.25 5.27 2.21; C -3.96 9.25 2.21; C 3.57 6.03 2.21; C 4.88 2.85 2.21; C 6.97 5.56 2.21; C 9.31 3.38 2.20; C 1.82 1.92 2.20; C 4.29 9.14 2.19; C -0.95 8.33 2.27"}}, {"copies": 12, "per_nm²": 9.3, "each_further_copy_eV": {"rev-vdW-DF2": -1.25, "r²SCAN+rVV10": -1.23, "optB88-vdW": -1.22, "RPBE": -0.32, "range": "0.93 eV, 93% of their mean size (0.03 eV without RPBE)", "signs": "agree"}, "mean_of_all_copies_eV": {"rev-vdW-DF2": -1.97, "r²SCAN+rVV10": -1.94, "optB88-vdW": -1.94, "RPBE": -1.27}, "in_rev-vdW-DF2": {"copies_by_their_bonds": {"C to 1 Pt": 12}, "bonds_to_the_slab_Å": {"C–Pt": "2.07 to 2.09"}, "to_the_nearest_other_copy_Å": "3.06 to 3.27", "mean_bader_charge_e": -0.06, "work_function_eV": 4.72, "largest_move_of_a_slab_atom_Å": 0.29, "the_last_copy's_wavenumbers_cm-1": "213 261 281 491 739 764 1167 1394 1409 2985 3075 3085", "structure_Å": "C 9.46 3.40 2.26; C 4.05 2.88 2.18; C 6.47 5.10 2.34; C -0.50 8.76 2.18; C 3.43 9.45 2.12; C -3.45 10.08 2.17; C -2.92 6.55 2.33; C 3.40 6.17 2.17; C 0.12 2.21 2.12; C 0.17 5.47 2.15; C 6.28 8.26 2.26; C 6.99 1.58 2.17"}}, {"copies": 13, "per_nm²": 10.1, "each_further_copy_eV": {"rev-vdW-DF2": -0.62, "r²SCAN+rVV10": -0.62, "optB88-vdW": -0.52, "RPBE": 0.41, "range": "1.03 eV, 190% of their mean size (0.10 eV without RPBE)", "signs": "differ, but only by RPBE's"}, "mean_of_all_copies_eV": {"rev-vdW-DF2": -1.86, "r²SCAN+rVV10": -1.84, "optB88-vdW": -1.83, "RPBE": -1.14}, "in_rev-vdW-DF2": {"copies_by_their_bonds": {"C to 1 Pt": 13}, "bonds_to_the_slab_Å": {"C–Pt": "2.06 to 2.09"}, "to_the_nearest_other_copy_Å": "2.86 to 3.18", "mean_bader_charge_e": -0.06, "work_function_eV": 4.68, "largest_move_of_a_slab_atom_Å": 0.27, "the_last_copy's_wavenumbers_cm-1": "220 293 337 488 740 768 1165 1408 1422 2987 3070 3106", "structure_Å": "C -2.73 7.16 2.14; C 6.91 5.26 2.30; C 7.22 2.14 2.30; C 0.65 7.12 2.01; C 1.67 1.17 2.11; C 1.72 9.76 2.23; C 6.46 8.52 2.12; C -1.57 10.54 2.20; C 3.97 6.63 2.23; C 4.33 3.33 2.33; C 1.44 4.25 2.22; C 10.39 0.77 2.09; C 9.99 3.90 2.19"}}, {"copies": 14, "per_nm²": 10.9, "each_further_copy_eV": {"rev-vdW-DF2": 0.23, "r²SCAN+rVV10": 0.26, "optB88-vdW": 0.34, "RPBE": 1.31, "range": "1.08 eV, 202% of their mean size (0.11 eV without RPBE)", "signs": "agree"}, "mean_of_all_copies_eV": {"rev-vdW-DF2": -1.71, "r²SCAN+rVV10": -1.69, "optB88-vdW": -1.68, "RPBE": -0.97}, "in_rev-vdW-DF2": {"copies_by_their_bonds": {"C to 1 Pt": 14}, "bonds_to_the_slab_Å": {"C–Pt": "2.06 to 2.09"}, "to_the_nearest_other_copy_Å": "2.79 to 3.08", "mean_bader_charge_e": -0.06, "work_function_eV": 4.65, "largest_move_of_a_slab_atom_Å": 0.24, "the_last_copy's_wavenumbers_cm-1": "303 424 488 498 729 733 1153 1432 1443 3084 3173 3244", "structure_Å": "C 3.81 8.88 2.26; C -3.84 6.89 2.10; C 2.66 1.31 2.20; C 9.68 1.11 2.26; C 5.08 6.19 2.08; C -1.36 8.70 2.18; C 2.28 4.49 2.26; C -0.98 5.51 2.26; C 8.42 3.80 2.09; C 5.14 3.12 2.10; C 1.49 7.32 2.28; C 6.78 0.21 2.05; C -5.48 9.79 2.04; C -0.19 2.68 2.30"}}, {"copies": 15, "per_nm²": 11.7, "each_further_copy_eV": {"rev-vdW-DF2": 2.05, "r²SCAN+rVV10": 2.11, "optB88-vdW": 2.22, "RPBE": 3.15, "range": "1.10 eV, 46% of their mean size (0.17 eV without RPBE)", "signs": "agree"}, "mean_of_all_copies_eV": {"rev-vdW-DF2": -1.46, "r²SCAN+rVV10": -1.43, "optB88-vdW": -1.42, "RPBE": -0.69}, "in_rev-vdW-DF2": {"copies_by_their_bonds": {"C to 1 Pt": 15}, "bonds_to_the_slab_Å": {"C–Pt": "2.05 to 2.09"}, "to_the_nearest_other_copy_Å": "2.70 to 2.95", "mean_bader_charge_e": -0.06, "work_function_eV": 4.57, "largest_move_of_a_slab_atom_Å": 0.27, "the_last_copy's_wavenumbers_cm-1": "311 413 487 559 680 739 1147 1432 1480 3123 3210 3279", "structure_Å": "C 4.73 0.76 2.29; C -0.67 7.88 2.28; C 9.74 1.22 2.16; C 4.03 8.57 2.22; C 6.88 2.95 2.17; C 1.89 6.78 2.16; C -3.49 9.44 2.16; C 9.71 4.00 2.20; C -6.01 10.39 2.22; C 4.22 4.03 2.08; C 0.12 4.58 1.72; C -3.43 6.57 2.24; C 6.03 6.74 1.93; C 1.82 2.22 2.15; C 7.31 -0.39 2.30"}}], "denser_layers": "The search stopped once further copies bound over 3.5 eV more weakly than a lone one on PET-MAD. Beyond 14 in the cell further copies are unbound against CH3(g) in every method, so those rows are forced packings. A real layer may saturate well before that.", "lower_structures": ["In rev-vdW-DF2, with 15 in the cell, a start in which a copy broke up ended 1.59 eV a cell lower, so that layer is at best metastable."], "whether_the_methods_agree_on_further_copies": {"margin_eV": 0.05, "on_each_member's_sign": {"agree": 8, "disagree": 1}, "on_each_pair's_order": {"agree": 35, "disagree": 0, "too_close_to_tell": 1}}, "run_times": ["a search for a fragment's layers with the learned potential PET-MAD (152 atoms): 4,051 s on 16 vCPUs (AMD EPYC).", "anneals by molecular dynamics, and relaxations with a learned potential, and not DFT, 9 runs (80 to 136 atoms): 97 to 126 s each on one shared H100.", "relaxations with a learned potential, and not DFT, 9 runs (80 to 136 atoms): 1 to 3 s each on one shared H100.", "rev-vdW-DF2 relaxation of a slab in our DFT code, 35 runs (76 to 136 atoms): 80 to 909 s each on 16 vCPUs (AMD EPYC, Intel Xeon).", "rev-vdW-DF2 single point on a slab in our DFT code, with a search for lower electronic states, 11 runs (76 to 136 atoms): 46 to 2,080 s each on 16 vCPUs (AMD EPYC, Intel Xeon).", "r²SCAN+rVV10 single point on a slab in our DFT code, with a search for lower electronic states, 10 runs (76 to 136 atoms): 208 to 554 s each on 16 vCPUs (AMD EPYC, Intel Xeon).", "optB88-vdW single point on a slab in our DFT code, with a search for lower electronic states, 10 runs (76 to 136 atoms): 71 to 175 s each on 16 vCPUs (AMD EPYC, Intel Xeon).", "RPBE single point on a slab in our DFT code, with a search for lower electronic states, 10 runs (76 to 136 atoms): 61 to 240 s each on 16 vCPUs (AMD EPYC, Intel Xeon).", "rev-vdW-DF2 force constants of an adsorbate by finite differences in our DFT code, 9 runs (80 to 136 atoms): 523 to 1,462 s each on 16 vCPUs (AMD EPYC, Intel Xeon)."]}